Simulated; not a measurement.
{"formula": "Ag5Ga2Sn2", "space_group": "P-1", "property": "optical response and colour of a metal", "method": {"name": "r²SCAN", "program": "dft", "known_error": "In our tests on 21 metals, its reflectance near 633 nm missed the measured one by 4 percentage points in the median, but by 19 to 28 in copper, TiN and AuAl₂, and in an earlier test by 38 in VN."}, "notes": ["The spectrum is that of independent particles, without local fields or spin–orbit coupling. The free electrons' damping isn't calculated, but taken as 0.1 eV. The transitions between bands are smeared by 0.1 eV, and their lifetimes, which would smooth peaks and dips, are left out.", "A reflectance is a flat surface's at normal incidence, and the colour is that of its mirror reflection in daylight. They and ε are means over polarisations. The film is free-standing and has that mean ε, and the sunlight is AM1.5G. The sphere is far smaller than the wavelength, and a value for a range is a mean over photon energy.", "r²SCAN puts the filled d bands of Ag too high, so any transitions from them begin too low, in a true metal by some tenths of an eV.", "The lowest plasmon is taken as the first energy at which ε₁ rises through zero with an ε₂ under 2, or under 5 if that zero is sharp. The strongest peak of energy loss can lie far higher. Over 8 eV ε₁ often grazes zero, so the plasmon can be many eV wide, and another zero could have counted. Its energy hasn't been tested against measurement.", "The remaining notes are on the crystal's structure and ground state.", "r²SCAN puts grey tin, the reference for Sn, about 0.1 eV per atom too far below white tin, the metal (against the real difference in Mehl et al., arXiv:2010.07168). So a metal's formation energy can be about 0.1 eV too high for each Sn atom, as our fit to measured intermetallics also finds, with a wide scatter. That changes its energy above the hull only where elemental Sn is a competing phase."], "values": {"unscreened_plasma_energy_of_free_electrons_eV": 5.68, "least_unscreened_plasma_energy_over_polarisations_eV": 4.46, "polarisation_of_plasmon_and_onset": "in the direction in which the crystal conducts best", "lowest_plasmon_eV": 10.61, "interband_onset_eV": null, "reflectance_percent": {"450 nm": 72, "550 nm": 72, "633 nm": 72, "650 nm": 72}, "permittivity_at_633_nm": {"ε1": -17, "ε2": 28}, "interband_ε2": {"0.5 eV": 90, "0.75 eV": 72, "1 eV": 49, "1.25 eV": 39, "1.5 eV": 34, "2 eV": 26, "3 eV": 11, "5 eV": 3.5}, "plasmonic_quality_−ε1/ε2_at_633_nm": 0.62, "colour_CIELAB": {"L*": 88, "a*": 0, "b*": 1, "C*": 1}, "sunlight_absorbed_by_an_opaque_piece_percent": 26, "daylight_through_a_10_nm_film_percent": 17, "width_of_hyperbolic_range_eV": 0.0, "absorption_of_a_small_sphere_in_water_um2_per_um3": {"400 to 700 nm": 11, "700 to 1350 nm": 3.2}, "mean_interband_ε2_from_800_to_2500_nm": 54}, "structure": {"cell": {"a": 5.255, "b": 5.639, "c": 7.055, "alpha": 71.58, "beta": 71.86, "gamma": 66.67}, "sites": [["Ag", "1a", 0, 0, 0], ["Ag", "2i", 0.2768, 0.8782, 0.6086], ["Ag", "2i", 0.3026, 0.3351, 0.7264], ["Ga", "2i", 0.1762, 0.6485, 0.354], ["Sn", "2i", 0.2803, 0.2203, 0.1685]], "relaxed_in": "r²SCAN", "starting_structure": "a calculated one from the Alexandria database"}, "ground_state": {"method": "r²SCAN", "program": "dft", "energy_above_hull_meV_per_atom": 105, "magnetic_order": "none"}, "notes_on_the_results": {"notes": ["The free electrons' plasma energy is 5.68 eV (6.9 at 26° from b, 5.4 at 8° from a and 4.5 at 35° from c). The plasmon is given for light polarised in the direction in which the crystal conducts best. With the transitions between bands, the lowest plasmon lies at 10.61 eV, where that polarisation's ε₁ rises through zero and ε₂, with the free electrons' part, is 1.2.", "For light polarised in the direction in which the crystal conducts best, the ε₂ of the transitions between bands is already over 1 at 0.3 eV, the lowest energy that is looked at, so no onset is given. A clear window, in which it stays under 1 just above the plasmon, is looked for only where the plasmon lies under 5 eV.", "At 633 nm, by axis, ε is −28 + 22i at 27° from b, −14 + 29i at 15° from a and −9.7 + 32i at 36° from c. Depending on the polarisation, the reflectance runs from 67 to 80%, a contrast of 14 points by the unrounded values.", "The absorption of a small sphere of it in water has no strong, clear peak between 0.5 and 5 eV, but rises to 156 μm² per μm³ by 5 eV. The sphere's plasmon needs ε₁ near −3.5 and a small ε₂."]}, "run_times": {"this_property": ["r²SCAN single point with independent-particle optics (9 atoms, 360 k-points, 180-point k-mesh for the optics, 129 bands, k·p interpolation between the k-points): 63 s on 16 vCPUs (AMD EPYC)."]}}